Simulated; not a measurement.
{"formula": "TiIrPtZn", "space_group": "I-4m2", "property": "relaxed structure and formation energy", "method": {"name": "r²SCAN", "program": "our DFT code", "known_error": "On alloys and other crystals with few anions or none in our tests, it missed measured formation enthalpies by 0.05 eV per atom and volumes by 1.5% on average. Its competing phases and elements may have used any of our builds. Put on one zero, their energies agreed within 0.13 meV per atom in nine of ten, but about one magnetic run in fifty ended in another state."}, "notes": ["A learned potential took the relaxation's first steps, and DFT finished it. No distortion of lower symmetry was looked for, except any that an order of spins or orbitals brings, so the crystal may be unstable against one.", "The values with spin–orbit coupling rest on a further run, with no atom moved. All the others leave it out. In our tests on six compounds, our DFT code and VASP differed by 0.01 eV per atom on average in the coupling's effect on the formation energy.", "The hull is built from a list of measured and predicted phases of these elements, in the same method. Most of those were relaxed by a learned potential and then loosely by DFT, which in a few left the potential's cell as it was.", "In our tests the cohesive energies of 22 transition metals missed by 0.4 eV per atom on average, and a compound carries its elements' errors in proportion.", "The states at the Fermi level are averaged over about 0.1 eV.", "The formation energy is relative to ω-Ti (lower in r²SCAN than its usual form), fcc Ir, fcc Pt and hcp Zn.", "Our list of phases has no other structure of this formula, so none was compared."], "values": {"formation_energy_eV_per_atom": -0.849, "energy_above_hull_meV_per_atom": 4, "cohesive_energy_eV_per_atom": 5.59, "band_gap_eV": 0.0, "states_at_fermi_level_per_eV_per_atom": 0.31, "unenhanced_sommerfeld_coefficient_mJ_per_K2_per_mol_of_atoms": 0.73, "density_g_per_cm3": 14.44, "volume_Å3_per_atom": 14.39, "magnetic_order": "none", "formation_energy_with_spin_orbit_eV_per_atom": -0.831, "band_gap_with_spin_orbit_eV": 0.0, "states_at_fermi_level_with_spin_orbit_per_eV_per_atom": 0.31, "dimensions_of_bonding": 3, "is_polar": false, "nearest_neighbours_Å": {"Ir–Zn": 2.68, "Ti–Ir": 2.68, "Ti–Pt": 2.68}, "neighbours": {"Ti": "4 Ir at 2.68 Å, 4 Pt at 2.68 Å and 4 Zn at 2.86 Å [cuboctahedron]", "Ir": "4 Ti at 2.68 Å, 4 Zn at 2.68 Å and 4 Pt at 2.86 Å [cuboctahedron]", "Pt": "4 Ti at 2.68 Å, 4 Zn at 2.68 Å and 4 Ir at 2.86 Å [cuboctahedron]", "Zn": "4 Ir at 2.68 Å, 4 Pt at 2.68 Å and 4 Ti at 2.86 Å [cuboctahedron]"}, "lowest_mixture_of_other_formulas": [{"formula": "TiIr2Zn", "space_group": "Fm-3m", "share_of_atoms": 0.5, "formation_energy_eV_per_atom": -0.801, "structure_is_from": "the Materials Project"}, {"formula": "TiPt2Zn", "space_group": "I4/mmm", "share_of_atoms": 0.5, "formation_energy_eV_per_atom": -0.906, "structure_is_from": "our own calculations"}], "energy_above_that_mixture_meV_per_atom": 4}, "structure": {"cell": {"a": 4.038, "c": 7.059}, "sites": [["Ti", "2a", 0, 0, 0], ["Ir", "2c", 0, 0.5, 0.25], ["Pt", "2d", 0, 0.5, 0.75], ["Zn", "2b", 0, 0, 0.5]], "relaxed_in": "r²SCAN", "before_relaxation": {"source": "a calculated one from the Alexandria database", "space_group": "I-4m2", "cell": {"a": 4.054, "c": 7.171}, "sites": [["Ti", "2a", 0, 0, 0], ["Ir", "2c", 0, 0.5, 0.25], ["Pt", "2d", 0, 0.5, 0.75], ["Zn", "2b", 0, 0, 0.5]]}}, "notes_on_the_results": {"notes": ["No lower state came from starting with parallel spins."]}, "run_times": {"relaxation_and_ground_state": ["The learned potential PET-MAD, first guess at the structure, which DFT may not use (4 atoms): 15 s on 4 vCPUs (AMD EPYC).", "Our DFT code, r²SCAN single point, 4 runs (4 atoms): from 7 s (576 k-points, light settings) to 10 s (576 k-points, spin-polarised, light settings) on 4 vCPUs (AMD EPYC), summing to 35 s.", "Our DFT code, r²SCAN relaxation (4 atoms, 9×9×9 k-mesh, 5 steps): 13 s on 4 vCPUs (AMD EPYC).", "Our DFT code, r²SCAN relaxation (4 atoms, 3,888 k-points, 4 steps): 11 s on 16 vCPUs (AMD EPYC).", "Our DFT code, r²SCAN single point with band energies (4 atoms, 800 k-points, bands at 301 k-points): 17 s on 4 vCPUs (AMD EPYC).", "Our DFT code, r²SCAN single point with density of states (4 atoms, 14×14×14 k-mesh): 25 s on 4 vCPUs (AMD EPYC).", "Our DFT code, r²SCAN+SOC single point with density of states (4 atoms, 14×14×14 k-mesh): 19 s on 16 vCPUs (AMD EPYC).", "Together these used 15 vCPU-minutes."]}}